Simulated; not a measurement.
{"formula": "Mn3Al5", "space_group": "I4/mmm", "property": "electric field gradients and quadrupole couplings", "method": {"name": "r²SCAN", "program": "dft", "known_error": "In our tests on 74 crystals, none a known magnet or with a U, 83 quadrupole couplings lay typically 10% from the measured ones, but small ones can be far off, and in four salts with nearly degenerate d orbitals Fe's Mössbauer splittings were mostly 1.6 to 3 times too large."}, "notes": ["The gradients are for atoms at rest. Vzz is the tensor's principal value of largest size. A coupling is the size of eQVzz/h, for the isotope's tabulated quadrupole moment Q (Stone, IAEA, INDC(NDS)-0833, 2021). A site's number counts its element's sites in the structure's order.", "The gradients are those of the magnetic state, whose order, uneven filling of the orbitals or slight distortion can give a site a gradient or an asymmetry that the structure's symmetry forbids. Where it makes a site's atoms differ, the largest is given. An NQR line leaves out the hyperfine field of that order, which would split it.", "The remaining notes are on the crystal's structure and ground state.", "A non-collinear magnetic order, of which none was calculated, may be lower.", "r²SCAN can give a metal moments that are too large, or that the real one lacks, and can choose the wrong order.", "r²SCAN's large moments on Mn made several metals' volumes over 5% too large in our tests."], "caution": "Some of these results are doubtful; see the notes after them.", "values": {"sites": {"Mn1": {"Vzz_1e21_V_per_m2": -1.87, "asymmetry": 0.0, "isotope": "55Mn", "quadrupole_coupling_size_MHz": 14.9, "highest_NQR_line_MHz": 4.48}, "Mn2": {"Vzz_1e21_V_per_m2": 5.1, "asymmetry": 0.0, "isotope": "55Mn", "quadrupole_coupling_size_MHz": 40.7, "highest_NQR_line_MHz": 12.2}, "Al1": {"Vzz_1e21_V_per_m2": 1.38, "asymmetry": 0.0, "Vzz_axis": "along c", "isotope": "27Al", "quadrupole_coupling_size_MHz": 4.89, "highest_NQR_line_MHz": 1.47}, "Al2": {"Vzz_1e21_V_per_m2": 0.6, "asymmetry": 0.4, "Vzz_axis": "at right angles to c", "isotope": "27Al", "quadrupole_coupling_size_MHz": 2.14, "highest_NQR_line_MHz": 0.624}}}, "structure": {"cell": {"a": 3.879, "c": 14.979}, "sites": [["Mn", "2a", 0, 0, 0], ["Mn", "4e", 0, 0, 0.2495], ["Al", "2b", 0, 0, 0.5], ["Al", "8g", 0, 0.5, 0.1312]], "relaxed_in": "r²SCAN", "starting_structure": "a calculated one from the Alexandria database"}, "ground_state": {"method": "r²SCAN", "program": "dft", "energy_above_hull_meV_per_atom": 0, "magnetic_order": "ferrimagnetic"}, "notes_on_the_results": {"notes": ["By Löwdin's projections, Al1's p orbital along the axis of Vzz holds 0.66 electrons, and the two across it 0.81 each on average; Al2's p orbital along the axis of Vzz holds 0.75 electrons, and the two across it 0.85 each on average. These counts move charge from anions to cations, so they compare only between sites with like neighbours, and to about 0.03 electron. In our tests an imbalance of under 0.2 electron followed the gradient poorly.", "At Mn1 and Mn2, a coarser mesh of k-points may change the gradient by up to a quarter, or by 0.04 × 10²¹ V/m² where it is small.", "The remaining notes are on the crystal's structure and ground state.", "Against the structure on which the magnetic orders were first compared, the lowest one's relaxation strains the crystal by up to 2.1% and shifts atoms by up to 0.06 Å."]}, "run_times": {"this_property": ["r²SCAN single point with electric field gradients, 2 runs (8 atoms, spin-polarised): 18 s (1,728 k-points) and 40 s (3,888 k-points) on 16 vCPUs.", "r²SCAN single point (8 atoms, 800 k-points, spin-polarised): 24 s on 4 vCPUs (AMD EPYC).", "Together these used 17 vCPU-minutes."]}}